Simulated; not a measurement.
{"subject": "Si₃Ge with Al on 2.08% of the Ge sites (2.5×10²⁰ cm⁻³)", "series": ["Dopants on 2.08% of the Ge sites of Si₃Ge (2.5×10²⁰ cm⁻³)", "Al on Ge in Si₃Ge"], "host": {"name": "Si₃Ge", "space_group": "P-4m2", "conventional_vectors_ang": {"a": [0.0, -3.886, 0.0], "b": [3.886, 0.0, 0.0], "c": [0.0, 0.0, 5.493]}, "about": "Its lattice was relaxed beforehand in our DFT code, with r²SCAN. It's an ordered model of an alloy whose real crystals are usually disordered.", "conduction_edge_at": "M", "valence_edge_at": "Γ"}, "cell": {"about": "One neutral dopant in a periodic cell with the undoped lattice, so the dopants form an ordered array, all of them substitutional, with no pairs, clusters or compensating defects. It doesn't show whether so much can be dissolved, or how much of it would be active in a real sample. In particular, one neutral dopant can't form a negative DX centre by taking another's electron.", "formula": "Ge47Si144Al", "nearest_dopants_apart_ang": 15.5, "vectors_ang": [[15.542, 0.0, 0.0], [0.0, 15.542, 0.0], [0.0, 0.0, 16.478]]}, "structure": {"method": "r²SCAN in VASP 6.6.1 (our patched build), on a k-mesh of 3×3×3, through Γ, with our own optimiser. PBEsol first relaxed 6 starts with no symmetry in a cell of 64 atoms: the dopant on its site, with its neighbours moved out or in, with a bond broken in either of two ways, and shaken. r²SCAN then relaxed the lowest few there, each with the symmetry that it nearly had, and the best once more with no symmetry and a bond stretched. The lowest, and up to three others that might be lower at this concentration, were then relaxed in this cell. A form with less symmetry is taken only if it's lower by about 0.03 eV. In r²SCAN, a dopant whose valence differs from the replaced atom's began with a moment, and unless one is given lost it, or was lower without it. A hybrid's own relaxation, which wasn't run, might trap a carrier that this leaves free.", "site": "Ge site, beside 4 Si", "point_group": "-42m", "keeps_the_site's_symmetry": true, "dopant's_move_ang": 0.0, "bonds_ang": ["Si 2.417", "Si 2.417", "Si 2.417", "Si 2.417"], "the_replaced_atom's_bonds_ang": ["Si 2.396", "Si 2.396", "Si 2.396", "Si 2.396"], "atoms_near_the_dopant_ang": ["Al 0.000 0.000 0.000", "Si 0.000 1.955 1.422", "Si 1.955 0.000 -1.422", "Si 0.000 -1.955 1.422", "Si -1.955 0.000 -1.422", "Ge 0.000 3.884 0.010", "Ge 0.000 -3.884 0.010", "Ge 3.884 0.000 -0.011", "Ge -3.884 0.000 -0.011", "Si 1.936 1.958 2.755", "Si 1.958 1.936 -2.755", "Si 1.936 -1.958 2.755", "Si 1.958 -1.937 -2.755", "Si -1.937 1.958 2.755", "Si -1.958 1.936 -2.755", "Si -1.937 -1.958 2.755", "Si -1.958 -1.937 -2.755"]}, "lattice_strain": {"method": "r²SCAN in VASP 6.6.1 (our patched build): the doped cell's stress, less the undoped cell's and corrected for the plane waves' cutoff and the forces left on its atoms, over the host's stiffness. This is the strain that would free the cell, to first order, averaged over the dopant's orientations. It includes the free carriers' own effect. The bands below are at the undoped lattice, and the gap's further change is the undoped host's under this strain, in r²SCAN.", "known_error": "Against measured lattices, for 17 dopants in Si, Ge, diamond, GaAs, GaSb and two oxides, the median error in the strain over the dopants' density was 0.25 Å³, or 9%, with every sign right, which passed our check. In those oxides, Nb's in SrTiO₃ was 1% too large, and Sn's in In₂O₃ 37% too small. It has no layered host.", "mean_linear_strain_percent": 0.027, "by_axis_percent": {"across c": 0.002, "along c": 0.076}, "linear_strain_over_the_dopants'_density_ang3": 1.07, "gap's_further_change_eV": -0.002}, "bands": {"method": "Each method is a self-consistent run in VASP 6.6.1 (our patched build) on the structure above, with a Gaussian smearing of 0.08 eV and no spin–orbit coupling. Our own script unfolds its orbitals by projecting them on the host's Bloch states. A doped cell's band edge is where most of the weight of the host's edge state has gone, so the dopant's own states may lie in the gap beyond it. Where the dopant splits degenerate states, an edge or valley is the mean of those that fold onto one k-point of the cell. Changes are from the same cell with no dopant, and an edge's own shift is against the mean potential at the cores of the host's atoms beyond the dopant's neighbours. A share on an atom is that of the weight within all the atoms' spheres. Carriers count as free where over half of their orbital (or 35%, if that gives a whole number of them) lies on the host's few states nearest the edge, or nearly all on its nearest dozen, and the edge itself holds some. Two filled orbitals that share one such state evenly count as one. The plane waves reach 330 eV, with the PAW files Al_GW, Ge_GW and Si_GW. The undoped host's Fermi surface for that many carriers comes from fine k-meshes of its primitive cell, in the same method, at 0 K, and gives the rigid bands' values. The unfolded band's shift and slope at 4 pairs of k-points then give the values with the dopant, and those with the same carriers in a uniform background in its place. Those points lie away from the array's Bragg planes, on HSE06's surface for the nearest of 0.5, 1, 2 or 3 carriers in the cell. An ordered array also slows an orbital just by mixing in the host's states that it folds nearby, as a random alloy wouldn't. So the slope is divided by that which the same mixture of up to 14 of the nearest would have in the rigid bands. The Fermi level and the edges keep the array's repulsion between those states, except among nearly level ones, whose mean is taken. The optical mass is ne²/ε₀ωp², with ωp unscreened, so a measured plasma edge lies lower by about √ε∞. It has no enhancement by phonons. None of these functionals has the carriers' dynamical screening, which narrows a real doped crystal's gap, and only the hybrid has part of their exchange. The array folds host states near the valence edge onto each other, and the dopant's self-consistent potential mixes them. The scattering potential is the root-mean-square matrix element between those that first become nearly level, about 0.08 eV from the edge and 0.40 Å⁻¹ apart, times the cell's volume. Where a second band is nearly level at the same wavevector, the mean includes the element with it too, which may be zero by symmetry. In the Born approximation the rate of scattering between them goes as its square. It isn't a mobility, and says nothing of scattering between other states. It's left out where the dopant mixes them strongly with further levels.", "known_error": "The masses missed our check against measured plasma energies: for 10 pairs of host and dopant, HSE06's median error was 32%, and the meta-GGAs' 19 to 34%. In HSE06, Mo in In₂O₃ got no mass, and counts as a miss. P in Ge was within 1%, Sn in In₂O₃ about 10% too light, C in GaAs 45% too heavy, and Nb in SrTiO₃ 65% too light. Two labs' masses for Al in ZnO themselves differ by a factor of 1.8. The rise of the absorption edge, or of the Fermi level over the valence edge, missed our check: for 10 donors in oxides and GaN, HSE06's was always above the measured one, by a median of 0.24 eV, or 82%, and the meta-GGAs' by 0.23 to 0.29 eV. It had the right order in 39 of the 41 pairs of one lab's samples that differ by over 0.05 eV. The gap's narrowing by carriers missed our check: for Si in β-Ga₂O₃ and Zn in GaAs, HSE06 gave only about 12% of that inferred from measurements, and the meta-GGAs about 5%. In our tests on F in ZnO and Al in Si, a cutoff of 620 eV with finer grids moved the meta-GGAs' change of gap, Fermi level and mass by at most 1%. For Al in 54 atoms of Si, a finer k-mesh moved HSE06's by 3%, 1% and under 1%. The array's shape matters. For 147 dopants in two shapes of cell, scaled to one concentration, r²SCAN's change of gap differed by a median of 0.012 eV (28% of it), and for one in ten by over 0.04 eV, or more than its own size. Between two shapes of cell, for 120 donors and acceptors in r²SCAN, the dopant's effect on the Fermi level differed by a median of 0.006 eV (2% of its depth), and for one in ten by over 0.04 eV (9%). Its effect on the mass differed by under 4% of the mass for nine in ten.", "r²SCAN, a meta-GGA": {"k_mesh": "3×3×3, through Γ", "spin": "It was run without spin.", "outcome": "Each dopant gives 1 free hole to the host's valence band, or 2.5×10²⁰ cm⁻³.", "undoped_gap_eV": 0.553, "gap_change_eV": -0.027, "conduction_edge": {"shift_eV": 0.026, "weight_kept_percent": 99, "on_the_dopant_percent": 0.4}, "valence_edge": {"shift_eV": 0.054, "weight_kept_percent": 93, "on_the_dopant_percent": 1.6}, "next_valleys": [{"band": "conduction", "at": "0.33 of the way from Γ to Z", "from_the_edge_when_undoped_eV": 0.189, "change_eV": -0.011}], "free_holes": {"with_the_dopant": {"fermi_level_below_the_valence_edge_eV": 0.155, "fermi_level_below_the_conduction_edge_eV": 0.68, "optical_mass_in_electron_masses": 0.317, "unscreened_plasma_energy_eV": 1.05}, "undoped_in_a_uniform_background": {"gap_change_eV": 0.005, "fermi_level_below_the_valence_edge_eV": 0.147, "optical_mass_in_electron_masses": 0.311, "unscreened_plasma_energy_eV": 1.06}, "undoped_with_rigid_bands": {"fermi_level_below_the_valence_edge_eV": 0.147, "optical_mass_in_electron_masses": 0.311, "optical_mass_by_axis": {"across c": 0.312, "along c": 0.308}, "unscreened_plasma_energy_eV": 1.06, "states_at_the_fermi_level_per_eV_cm3": 2.9e+21}, "rigid_bands'_change_with_spin_orbit_coupling": {"fermi_level's_depth_eV": 0.035, "optical_mass_percent": 12}}, "band_at_the_fermi_surface": {"slope_over_the_undoped_band's": 0.98, "at_each_pair_of_k_points": [0.96, 0.98, 0.98, 0.98], "with_only_the_seven_nearest_put_down_to_the_array": 0.97, "with_the_array's_own_slowing": 0.95, "weight_kept_percent": 94, "on_the_dopant_percent": 1.3, "mostly_in_its_shell": "p", "on_the_replaced_atom_when_undoped_percent": 0.7}, "scattering_potential_for_holes_eV_ang3": 200.0}, "TASK, a meta-GGA made for band gaps": {"k_mesh": "3×3×3, through Γ", "spin": "It was run without spin.", "outcome": "Each dopant gives 1 free hole to the host's valence band, or 2.5×10²⁰ cm⁻³.", "undoped_gap_eV": 0.756, "gap_change_eV": -0.03, "conduction_edge": {"shift_eV": 0.029, "weight_kept_percent": 99, "on_the_dopant_percent": 0.4}, "valence_edge": {"shift_eV": 0.059, "weight_kept_percent": 93, "on_the_dopant_percent": 1.5}, "next_valleys": [{"band": "conduction", "at": "0.33 of the way from Γ to Z", "from_the_edge_when_undoped_eV": 0.254, "change_eV": -0.013}], "free_holes": {"with_the_dopant": {"fermi_level_below_the_valence_edge_eV": 0.171, "fermi_level_below_the_conduction_edge_eV": 0.898, "optical_mass_in_electron_masses": 0.287, "unscreened_plasma_energy_eV": 1.1}, "undoped_in_a_uniform_background": {"gap_change_eV": 0.006, "fermi_level_below_the_valence_edge_eV": 0.164, "optical_mass_in_electron_masses": 0.281, "unscreened_plasma_energy_eV": 1.11}, "undoped_with_rigid_bands": {"fermi_level_below_the_valence_edge_eV": 0.164, "optical_mass_in_electron_masses": 0.281, "optical_mass_by_axis": {"across c": 0.282, "along c": 0.279}, "unscreened_plasma_energy_eV": 1.11, "states_at_the_fermi_level_per_eV_cm3": 2.6e+21}}, "band_at_the_fermi_surface": {"slope_over_the_undoped_band's": 0.98, "at_each_pair_of_k_points": [0.96, 0.98, 0.98, 0.98], "with_only_the_seven_nearest_put_down_to_the_array": 0.97, "with_the_array's_own_slowing": 0.96, "weight_kept_percent": 95, "on_the_dopant_percent": 1.3, "mostly_in_its_shell": "p", "on_the_replaced_atom_when_undoped_percent": 0.7}, "scattering_potential_for_holes_eV_ang3": 220.0}, "LAK, a meta-GGA made for gaps and bonding": {"k_mesh": "3×3×3, through Γ", "spin": "It was run without spin.", "outcome": "Each dopant gives 1 free hole to the host's valence band, or 2.5×10²⁰ cm⁻³.", "undoped_gap_eV": 0.929, "gap_change_eV": -0.033, "conduction_edge": {"shift_eV": 0.026, "weight_kept_percent": 99, "on_the_dopant_percent": 0.4}, "valence_edge": {"shift_eV": 0.06, "weight_kept_percent": 91, "on_the_dopant_percent": 1.9, "split_between": [{"shift_eV": -0.257, "weight_percent": 7}, {"shift_eV": 0.06, "weight_percent": 91}]}, "next_valleys": [{"band": "conduction", "at": "0.33 of the way from Γ to Z", "from_the_edge_when_undoped_eV": 0.156, "change_eV": -0.011}], "free_holes": {"with_the_dopant": {"fermi_level_below_the_valence_edge_eV": 0.151, "fermi_level_below_the_conduction_edge_eV": 1.047, "optical_mass_in_electron_masses": 0.332, "unscreened_plasma_energy_eV": 1.02}, "undoped_in_a_uniform_background": {"gap_change_eV": 0.005, "fermi_level_below_the_valence_edge_eV": 0.143, "optical_mass_in_electron_masses": 0.325, "unscreened_plasma_energy_eV": 1.03}, "undoped_with_rigid_bands": {"fermi_level_below_the_valence_edge_eV": 0.143, "optical_mass_in_electron_masses": 0.324, "optical_mass_by_axis": {"across c": 0.325, "along c": 0.324}, "unscreened_plasma_energy_eV": 1.03, "states_at_the_fermi_level_per_eV_cm3": 2.9e+21}}, "band_at_the_fermi_surface": {"slope_over_the_undoped_band's": 0.98, "at_each_pair_of_k_points": [0.95, 0.98, 0.98, 0.98], "with_only_the_seven_nearest_put_down_to_the_array": 0.97, "with_the_array's_own_slowing": 0.95, "weight_kept_percent": 93, "on_the_dopant_percent": 1.5, "mostly_in_its_shell": "p", "on_the_replaced_atom_when_undoped_percent": 0.7}, "scattering_potential_for_holes_eV_ang3": 220.0}, "no_result": {"HSE06": "It wasn't run in this cell."}, "agreement": "The methods agree on the number of free carriers. At the undoped lattice the gap narrows in r²SCAN, TASK and LAK. Against the rigid bands', the optical mass changes by no more than 8% in r²SCAN, TASK and LAK."}, "run_times": ["PBEsol relaxation of a doped cell in VASP, 6 runs (64 atoms): 227 to 409 s each on 8 vCPUs (AMD EPYC, Intel Xeon).", "r²SCAN relaxation of a doped cell in VASP (64 atoms): 488 s on 16 vCPUs (AMD EPYC).", "r²SCAN relaxation of a doped cell in VASP, 2 runs (64 to 192 atoms): 1,279 to 1,763 s each on 32 vCPUs (AMD EPYC, Intel Xeon).", "r²SCAN bands of the doped cell in VASP (192 atoms): 1,254 s on 32 vCPUs (AMD EPYC).", "r²SCAN bands of the undoped cell in VASP (192 atoms): 2,748 s on 32 vCPUs (AMD EPYC).", "r²SCAN bands of the undoped cell with carriers in a uniform background in VASP (192 atoms): 2,276 s on 32 vCPUs (AMD EPYC).", "TASK bands of the doped cell in VASP (192 atoms): 1,609 s on 32 vCPUs (Intel Xeon).", "TASK bands of the undoped cell in VASP (192 atoms): 1,279 s on 32 vCPUs (AMD EPYC).", "TASK bands of the undoped cell with carriers in a uniform background in VASP (192 atoms): 2,260 s on 32 vCPUs (Intel Xeon).", "LAK bands of the doped cell in VASP (192 atoms): 2,553 s on 32 vCPUs (AMD EPYC).", "LAK bands of the undoped cell in VASP (192 atoms): 1,451 s on 32 vCPUs (AMD EPYC).", "LAK bands of the undoped cell with carriers in a uniform background in VASP (192 atoms): 2,522 s on 32 vCPUs (AMD EPYC).", "r²SCAN stress of the doped cell in VASP (192 atoms): 2,977 s on 32 vCPUs (AMD EPYC).", "r²SCAN stress of the undoped cell in VASP (192 atoms): 2,603 s on 32 vCPUs (AMD EPYC)."]}